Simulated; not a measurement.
{"formula": "PbAs2O6", "space_group": "P-31m", "property": "point defect", "of": {"defect": "N on O's site"}, "method": {"name": "r²SCAN supercell at one k-point, searched from several starting structures in PBEsol, corrected for its size, and set against HSE06's band edges", "program": "VASP 6.6.1, with our DFT code for the band edges and the permittivity, and pydefect 0.10.1 for the correction", "known_error": "Twenty-four acceptors' levels were 0.26 eV from measured ones on average, and mostly too deep; formation energies were 0.5 eV off for Schottky and Frenkel pairs, nearly all in halides, and a like calculation of neutral oxygen vacancies was 0.8 eV off."}, "notes": ["Charges from +1 to −1 were calculated, in a supercell of 72 atoms whose images lie 9.8 Å apart. There, at one mean-value k-point, away from Γ, VASP relaxed eleven defect structures with PBEsol, and then, with r²SCAN, the best at each charge that the defect held. A relaxation stops, often at its first step in the second functional, once it is predicted to gain under 4 meV more in the first or 8 meV in the second, and that gain is counted. One that runs out of steps may have up to 50 meV left. The size correction (after Kumagai and Oba) uses a static permittivity of 15 to 26 by axis.", "N₂ and O₂ are taken as no richer than at 1000 K and 1 bar, and all else is at 0 K.", "The remaining notes are on the crystal's structure and ground state.", "The gap in r²SCAN is typically 20 to 30% too narrow, by our tests.", "With spin–orbit coupling a gap in r²SCAN is usually too narrow, so it needn't be nearer the real one than the gap without."], "caution": "Some of these results are doubtful; see the notes after them.", "structure": {"cell": {"a": 4.889, "c": 5.528}, "sites": [["Pb", "1a", 0, 0, 0], ["As", "2d", "1/3", "2/3", 0.5], ["O", "6k", 0.3841, 0, 0.3127]], "relaxed_in": "r²SCAN", "starting_structure": "a calculated one from the Materials Project"}, "values": {"host_band_gap_eV": 3.86, "stable_charges": [1, 0, -1], "transition_levels": [{"charges": "+1/0", "above_valence_band_eV": 0.28, "below_conduction_band_eV": 3.58}, {"charges": "0/-1", "above_valence_band_eV": 1.14, "below_conduction_band_eV": 2.72}], "formation_energy_with_fermi_level_at_valence_band_top_eV": {"+1": 3.63, "0": 3.91, "-1": 5.06}, "formation_energy_with_fermi_level_in_mid_gap_eV": 3.13, "growth_for_these_energies": {"favours_the_defect": "most", "chemical_potentials_from_elements_at_0_K_eV": {"N": -1.03, "O": -1.52}, "in_equilibrium_with": ["N₂ gas at 1000 K and 1 bar", "solid Pb₃(AsO₄)₂ from the Materials Project", "solid As₂O₃ from the Materials Project"]}, "unpaired_electrons": {"+1": 2, "0": 1, "-1": 0}, "capture_of_a_carrier": {"charge_before": 0, "captures": "electron", "zero_phonon_line_eV": 2.72, "relaxation_energy_eV": 1.21, "mean_phonon_energy_meV": 57, "huang_rhys_factor": 21.2, "classical_barrier_to_nonradiative_capture_eV": 0.47, "emission_peak_if_radiative_eV": 1.5, "emission_width_at_300_K_eV": 0.69}}, "ground_state": {"method": "r²SCAN", "program": "our DFT code", "energy_above_hull_meV_per_atom": 0, "magnetic_order": "none"}, "notes_on_the_results": {"notes": ["Aligned by the mean electrostatic potential, HSE06's valence-band top lies 0.49 eV below r²SCAN's, and its conduction-band bottom 0.39 eV above r²SCAN's, whose gap is 2.99 eV with the supercell's settings. These values leave out spin–orbit coupling, which narrows the ground state's gap by 0.17 eV. Unless it is said below, a deep level stays put while those edges move, so its depth changes by that edge's shift.", "At a charge of −1, it has 2 As at 1.81 Å and 1 Pb at 2.39 Å, where O had 2 As at 1.84 Å and 1 Pb at 2.55 Å. At a charge of 0, with one unpaired electron and 79% of the atoms' spin on one N, it has 2 As at 1.91 Å and 1 Pb at 2.57 Å, where O had 2 As at 1.84 Å and 1 Pb at 2.55 Å. At a charge of +1, with two unpaired electrons and 51% of the atoms' spin on one N, it has 2 As at 1.94 Å and 1 Pb at 2.51 Å, where O had 2 As at 1.84 Å and 1 Pb at 2.55 Å.", "At a charge of 0 the defect can capture an electron from the conduction-band bottom, which frees 2.72 eV. The atoms then move, by 3.7 amu^½ Å in mass-weighted distance, and give 1.21 eV to phonons, so the emission peaks at 1.50 eV. Of that relaxation, 0.40 eV is the correction for the cell's size, mostly for the ions' polarisation beyond it. The motion and its forces are only those within the cell. By the forces that set off that motion, the phonons' mean energy is 57 meV, and so the Huang–Rhys factor is 21. That makes the band 0.62 eV wide at half its height in the cold, and 0.69 eV at 300 K. The two states' parabolas cross 0.47 eV up, which is the classical barrier to capture without light. Any error in HSE06's gap passes into these energies. Stiff modes rule the phonons' mean energy, so the Huang–Rhys factor is a lower bound. The electron is taken from its band's edge, though by this method it first traps itself in this crystal, by 0.31 eV, which would lower the zero-phonon line by as much. In our tests in GaN, this method's emission peaks were 0.15 to 0.9 eV too low.", "The level (+1/0) lies inside r²SCAN's own valence band, and would leave the gap if it moved with that edge to HSE06's. Each charge's spin was chosen at a k-point that splits degenerate levels, and in PBEsol unless another came close there, so a higher one may be the true one. Only the nearest neighbours are listed, so longer bonds may be left out. In such a compound of Pb, HSE06's gap may be too wide as well as too narrow, and the levels' depths err with it. The edges' error also passes into the formation energies of charged states, and of those with a shallow or localised carrier."]}, "run_times": {"this_property": ["Our DFT code, r²SCAN single point (9 atoms, 81 k-points): 6 s on 4 vCPUs (Intel Xeon).", "Our DFT code, HSE06 single point with band energies (9 atoms, 4×4×4 k-mesh, bands at 1 k-point): 9 s on 16 vCPUs (Intel Xeon).", "Our DFT code, r²SCAN single point with band energies (9 atoms, 6×6×6 k-mesh, bands at 4 k-points): 6 s on 4 vCPUs (Intel Xeon).", "Our DFT code, r²SCAN DFPT Γ-point phonons, permittivity and Born charges with their ground state (9 atoms, 81 k-points, further k-points of its own for the field's response): 8 s on 16 vCPUs (AMD EPYC).", "pydefect, finite-size charge corrections, 13 runs: 3 to 4 s each on 4 vCPUs (Intel Xeon), summing to 43 s.", "Its runs, timed or not, include those on the perfect crystal, and any on an element, but not those behind its hull of competing phases."]}}